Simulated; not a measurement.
{"property": "core-level binding energies and their shifts (XPS)", "surface": "hydroxylated monoclinic HfO₂(001), with 7.6 bridging OH per nm²", "species": "Hhfac (hexafluoroacetylacetone (enol)), adsorbed whole. 1 of its O is bonded to 1 Hf of the surface; 1 of its C is bonded to 1 O of the surface; 1 of its F is bonded to 1 Hf of the surface. It accepts 2 hydrogen bonds. Within the adsorbate 1 O–H bond opened and 1 O–H bond formed.", "structure_from": "r²SCAN+rVV10 in our DFT code relaxed it, after a search with a learned potential. It's the lowest structure found in which the adsorbate stays whole, but the search also met a lower product of a reaction. In that functional it lies at -1.20 eV from the clean slab and the free adsorbate.", "series": ["Core levels after adsorption of Hhfac on hydroxylated HfO₂, changing its form and face", "Core levels after adsorption of Hhfac on monoclinic HfO₂(001), changing how the surface is ended"], "slab": "The slab was cut from the bulk crystal, with 4 trilayers, of which the lowest is held. Water was split on it, at places that were sought with the learned potential PET-MAD and ranked in r²SCAN+rVV10. Its back has the same ending, which is held too. Here its cell has 18 H, 74 O, 32 Hf, 5 C and 6 F in all, on 1.06 nm², which makes 0.95 of the added species per nm².", "definition": "A binding energy is the energy that takes one electron out of that atom's core shell, with the other electrons relaxed and the nuclei held, as in the main line of an X-ray photoelectron spectrum (XPS). It counts from the clean face's vacuum level, with the substrate's own lines held where they are on the clean face, as spectra are aligned in practice. A measured spectrum counts from the sample's Fermi level, and so lies several eV lower, so it's the distances between the lines here, the substrate's included, that compare with one. A shift is this line less the other, so that a positive one is a higher binding energy. Its initial-state part is the change in the depth of the shell's Kohn–Sham level without a hole, and its final-state part is the rest, which is negative where the hole is better screened. Satellites, multiplets and vibrations are left out.", "method": "Plane-wave PAW DFT in VASP 6.6.1, in r²SCAN, HSE06 and PBEsol, all on that one structure, with a cutoff of 450 eV, real-space projectors, Gaussian smearing of 0.05 eV, the Γ point, and the Coulomb kernel cut off across the vacuum. The PAW files are H, O, Hf_sv_GW, C and F. Each energy is the difference of two self-consistent total energies, with and without the hole (ΔSCF). The hole is spherical and has no spin, and the rest of the core is frozen. The runs have no spin. The electron leaves the slab. Our own classical correction turns the thin slab, with a hole in every cell, into a thick solid with one hole. It treats the hole as a charge in a layered dielectric (after Komsa and Pasquarello, Phys. Rev. Lett. 110, 095505, 2013), whose permittivity is the slab's own answer to a field in r²SCAN. With a hole the bands' fillings are held, with few or no empty bands, so VASP's warnings of too few bands and of their order are expected. The energy is minimised until a step gains under 3 meV, or for at most 16 steps (twice, if those still gain over 30), in PBEsol from the ground state's orbitals, and then in each other functional from the last one's. That aims at the state which grows out of the ground state, though where the hole pulls an empty level down, electrons can drift into it. Charges are Bader's, from critic2, and count the hole's own. They're only a rough guide to a shift, since a hole makes its atom's basin swell, and the border between two atoms of one element moves easily. So a species' gain of Bader electrons overstates what the hole draws from the slab, most of all where its atom is bonded to the surface. A bond here is a distance within about 0.4 Å of the sum of two covalent radii.", "scale": "The calculation gives only differences, so each functional is made to match one measured line of each element, which no shift depends on: F 1s at 694.31 eV in HF gas (as given by Beach, 1985); O 1s at 539.9 eV in H2O gas (as given by Ozaki et al., 2016); C 1s at 290.84 eV in CH4 gas (as given by Wang and Chong, 2025); Hf 4f7/2 at 14.2 eV from the Fermi level in hafnium (as given by the X-Ray Data Booklet), with HSE06 made to match r²SCAN on HfCl4 gas instead. ", "known_errors": "Our lab check was on OH, water and small molecules on oxides, half of them on TiO₂. r²SCAN missed 14 measured shifts between two lines of one element in one sample by 0.30 eV on average, or 11% of their mean size (HSE06 by 0.31 eV and PBEsol by 0.29 eV), and by 1.1 at most, and had the right sign in 14 of the 14 of 0.2 eV or more. It missed 4 distances between lines of unlike elements by 0.34 eV on average, or 0.16% (HSE06 by 0.26 eV and PBEsol by 0.53 eV), and by 0.5 at most. That met our own marks. It had no case like this one, with such a species on this sort of substrate, so these values' errors may be larger. A transition metal's own line in a compound is less sure: r²SCAN missed 6 measured shifts of Ti, Cr, Fe and Co between gases by 0.45 eV on average, or 18% (HSE06 by 0.30 eV). The scale of Hf is set in a metallic crystal, and carries over to other materials less well. On such scales r²SCAN's binding energies of gases were off from measurements by -0.1 to +0.1 eV for Sn, -1.2 to -0.3 eV for Ti, -1.1 to -0.3 eV for Cr, +0.3 to +0.4 eV for Fe and +0.2 to +0.9 eV for Co (at most 0.3%), and no other element was tested. A distance between such a line and another element's has that error too, and shifts between like compounds should be surer. On the molecules by which we chose the PAW files, r²SCAN's shifts differed on average from those of all-electron PySCF, whose whole core relaxes, by 0.03 eV for F (3%; 8 molecules; 0.01 eV in the final-state part alone), 0.03 eV for O (2%; 8 molecules; 0.05 eV in the final-state part alone), 0.05 eV for C (1%; 10 molecules; 0.03 eV in the final-state part alone) and 0.04 eV for Hf (2%; 3 molecules; 0.25 eV in the final-state part alone). In tests on a few insulators and semiconductors, a line moved by 0.03 eV on average and 0.16 at most with the holes twice as far apart, at the same coverage (21 holes, in PBEsol); by 0.03 eV on average and 0.10 at most with a thicker slab (9 holes, in PBEsol); by 0.01 eV on average and 0.08 at most with a finer k-mesh (15 holes, in PBEsol); by 0.03 eV on average and 0.13 at most with a cutoff of 600 eV and exact projectors (9 holes, in r²SCAN). Between our thin slabs of one compound, the distance of the substrate's own lines from each other varies by up to about 0.4 eV (0.7 in SrTiO₃). No shift of a surface species from a free molecule was checked against measurements, and such a one also has the error of the face's vacuum level. The lines are for this coverage, and include the field of the species in the other cells. In three PBEsol tests outside metals, a quarter of the coverage moved a line by 0.14 to 0.37 eV, or 14 to 27% of the species' change to the vacuum level. A line also depends on its structure: bonds 0.02 Å shorter moved one molecule's Hf 4f by 0.22 eV.", "substrate": {"about": "Its own lines are of a hole on one atom near the clean slab's middle, which is only 5 Å under its outermost atoms, moved by their initial-state shifts to the mean of that element's atoms there.", "binding_energy_eV": {"Hf 4f7/2": {"r²SCAN": 21.39, "HSE06": 21.39, "PBEsol": 21.0}, "O 1s": {"r²SCAN": 535.3, "HSE06": 535.31, "PBEsol": 535.4}}, "standard_deviation_of_those_atoms'_levels_in_r²SCAN_eV": {"Hf": 0.03, "O": 0.16}, "electronic_permittivity_in_the_slab's_middle_in_r²SCAN": 4.3, "change_of_the_vacuum_level_from_the_clean_face's_in_r²SCAN_eV": 0.16}, "lines": [{"line": "F 1s", "atom": "F1", "which_is": "F in Hhfac, bonded to C, and to Hf of the surface", "atoms_like_it_with_itself": 1, "bond_lengths_ang": {"C": [1.38], "surface Hf": [2.47]}, "height_over_the_clean_face's_outermost_heavy_atom_ang": 1.1, "binding_energy_eV": {"r²SCAN": 693.58, "HSE06": 693.61, "PBEsol": 693.48}, "shifts": [{"from": "free Hhfac's F bonded to C (the mean of 3 such atoms, at 694.56 eV in r²SCAN, which lie from 694.52 to 694.63)", "eV": {"r²SCAN": -0.97, "HSE06": -0.98, "PBEsol": -1.04}, "initial-state_part_in_r²SCAN_eV": 0.5, "final-state_part_in_r²SCAN_eV": -1.47}], "in_r²SCAN": {"bader_charge_without_and_with_the_hole_e": [-0.68, 0.04], "species'_gain_of_bader_electrons_with_the_hole": 0.11, "correction_for_the_hole's_images_already_included_eV": 3.4}}, {"line": "O 1s", "atom": "O2", "which_is": "O in Hhfac, bonded to C, and to Hf of the surface", "atoms_like_it_with_itself": 1, "bond_lengths_ang": {"C": [1.31], "surface Hf": [2.18]}, "hydrogen_bonds": ["accepted from O, 2.14 Å from the H"], "height_over_the_clean_face's_outermost_heavy_atom_ang": 1.0, "binding_energy_eV": {"r²SCAN": 536.53, "HSE06": 536.49, "PBEsol": 536.59}, "shifts": [{"from": "the substrate's own line", "eV": {"r²SCAN": 1.23, "HSE06": 1.18, "PBEsol": 1.19}, "initial-state_part_in_r²SCAN_eV": 0.4, "final-state_part_in_r²SCAN_eV": 0.83}, {"from": "free Hhfac's O bonded to C", "eV": {"r²SCAN": -2.37, "HSE06": -2.42, "PBEsol": -2.35}, "initial-state_part_in_r²SCAN_eV": -1.18, "final-state_part_in_r²SCAN_eV": -1.19}], "in_r²SCAN": {"bader_charge_without_and_with_the_hole_e": [-1.26, -0.74], "species'_gain_of_bader_electrons_with_the_hole": 0.2, "correction_for_the_hole's_images_already_included_eV": 3.36}}, {"line": "C 1s", "atom": "C3", "which_is": "C in Hhfac, bonded to O and 2 C, and to O of the surface", "atoms_like_it_with_itself": 1, "bond_lengths_ang": {"O": [1.41], "C": [1.5, 1.56], "surface O": [1.42]}, "height_over_the_clean_face's_outermost_heavy_atom_ang": 1.3, "binding_energy_eV": {"r²SCAN": 294.11, "HSE06": 294.32, "PBEsol": 294.0}, "shifts": [{"from": "free Hhfac's C bonded to O and 2 C (the one at 294.33 eV in r²SCAN, 1.31, 1.36 and 1.52 Å from its heavy neighbours)", "eV": {"r²SCAN": -0.22, "HSE06": -0.17, "PBEsol": -0.26}, "initial-state_part_in_r²SCAN_eV": 0.77, "final-state_part_in_r²SCAN_eV": -0.99}], "in_r²SCAN": {"bader_charge_without_and_with_the_hole_e": [1.12, 0.0], "species'_gain_of_bader_electrons_with_the_hole": 0.61, "correction_for_the_hole's_images_already_included_eV": 3.4}}, {"line": "F 1s", "atom": "F4", "which_is": "F in Hhfac, bonded to C", "atoms_like_it_with_itself": 3, "bond_lengths_ang": {"C": [1.34]}, "height_over_the_clean_face's_outermost_heavy_atom_ang": 3.8, "binding_energy_eV": {"r²SCAN": 693.14, "HSE06": 693.21, "PBEsol": 693.1}, "shifts": [{"from": "free Hhfac's F bonded to C (the mean of 3 such atoms, at 694.42 eV in r²SCAN)", "eV": {"r²SCAN": -1.28, "HSE06": -1.27, "PBEsol": -1.28}, "initial-state_part_in_r²SCAN_eV": -0.42, "final-state_part_in_r²SCAN_eV": -0.86}], "in_r²SCAN": {"bader_charge_without_and_with_the_hole_e": [-0.67, 0.07], "species'_gain_of_bader_electrons_with_the_hole": 0.14, "range_of_the_like_atoms'_initial-state_shifts_from_this_one_eV": [-0.01, 0.05], "correction_for_the_hole's_images_already_included_eV": 3.78}}, {"line": "F 1s", "atom": "F5", "which_is": "F in Hhfac, bonded to C", "atoms_like_it_with_itself": 2, "bond_lengths_ang": {"C": [1.32]}, "height_over_the_clean_face's_outermost_heavy_atom_ang": 1.9, "binding_energy_eV": {"r²SCAN": 693.65, "HSE06": 693.68, "PBEsol": 693.58}, "shifts": [{"from": "free Hhfac's F bonded to C (the mean of 3 such atoms, at 694.56 eV in r²SCAN, which lie from 694.52 to 694.63)", "eV": {"r²SCAN": -0.91, "HSE06": -0.91, "PBEsol": -0.94}, "initial-state_part_in_r²SCAN_eV": 0.13, "final-state_part_in_r²SCAN_eV": -1.04}], "in_r²SCAN": {"bader_charge_without_and_with_the_hole_e": [-0.65, 0.07], "species'_gain_of_bader_electrons_with_the_hole": 0.13, "correction_for_the_hole's_images_already_included_eV": 3.49}}, {"line": "O 1s", "atom": "O6", "which_is": "O in Hhfac, bonded to H and C", "atoms_like_it_with_itself": 1, "bond_lengths_ang": {"H": [0.97], "C": [1.41]}, "hydrogen_bonds": ["accepted from O, 1.92 Å from the H", "donated to O, 2.14 Å from the H"], "height_over_the_clean_face's_outermost_heavy_atom_ang": 1.7, "binding_energy_eV": {"r²SCAN": 538.57, "HSE06": 538.61, "PBEsol": 538.53}, "shifts": [{"from": "the substrate's own line", "eV": {"r²SCAN": 3.26, "HSE06": 3.3, "PBEsol": 3.12}, "initial-state_part_in_r²SCAN_eV": 1.7, "final-state_part_in_r²SCAN_eV": 1.56}, {"from": "free Hhfac's O bonded to H and C", "eV": {"r²SCAN": -1.87, "HSE06": -1.8, "PBEsol": -1.87}, "initial-state_part_in_r²SCAN_eV": -0.89, "final-state_part_in_r²SCAN_eV": -0.98}], "in_r²SCAN": {"bader_charge_without_and_with_the_hole_e": [-1.22, -0.77], "species'_gain_of_bader_electrons_with_the_hole": 0.22, "correction_for_the_hole's_images_already_included_eV": 3.4}}, {"line": "C 1s", "atom": "C7", "which_is": "C in Hhfac, bonded to O and 2 C", "atoms_like_it_with_itself": 1, "bond_lengths_ang": {"O": [1.31], "C": [1.35, 1.53]}, "height_over_the_clean_face's_outermost_heavy_atom_ang": 1.8, "binding_energy_eV": {"r²SCAN": 291.8, "HSE06": 291.98, "PBEsol": 291.75}, "shifts": [{"from": "free Hhfac's C bonded to O and 2 C (the one at 294.47 eV in r²SCAN, 1.23, 1.43 and 1.54 Å from its heavy neighbours)", "eV": {"r²SCAN": -2.66, "HSE06": -2.75, "PBEsol": -2.61}, "initial-state_part_in_r²SCAN_eV": -1.31, "final-state_part_in_r²SCAN_eV": -1.35}], "in_r²SCAN": {"bader_charge_without_and_with_the_hole_e": [0.63, -0.47], "species'_gain_of_bader_electrons_with_the_hole": 0.22, "correction_for_the_hole's_images_already_included_eV": 3.45}}, {"line": "C 1s", "atom": "C8", "which_is": "C in Hhfac, bonded to 3 F and C", "atoms_like_it_with_itself": 1, "bond_lengths_ang": {"F": [1.33, 1.34, 1.37], "C": [1.53]}, "height_over_the_clean_face's_outermost_heavy_atom_ang": 2.6, "binding_energy_eV": {"r²SCAN": 297.24, "HSE06": 297.54, "PBEsol": 297.02}, "shifts": [{"from": "free Hhfac's C bonded to 3 F and C (the one at 298.76 eV in r²SCAN, 1.32, 1.34, 1.35 and 1.54 Å from its heavy neighbours)", "eV": {"r²SCAN": -1.51, "HSE06": -1.5, "PBEsol": -1.53}, "initial-state_part_in_r²SCAN_eV": -0.42, "final-state_part_in_r²SCAN_eV": -1.09}], "in_r²SCAN": {"bader_charge_without_and_with_the_hole_e": [1.8, 0.87], "species'_gain_of_bader_electrons_with_the_hole": 0.15, "correction_for_the_hole's_images_already_included_eV": 3.6}}, {"line": "C 1s", "atom": "C9", "which_is": "C in Hhfac, bonded to 3 F and C", "atoms_like_it_with_itself": 1, "bond_lengths_ang": {"F": [1.32, 1.33, 1.38], "C": [1.56]}, "height_over_the_clean_face's_outermost_heavy_atom_ang": 1.9, "binding_energy_eV": {"r²SCAN": 297.8, "HSE06": 298.09, "PBEsol": 297.57}, "shifts": [{"from": "free Hhfac's C bonded to 3 F and C (the one at 299.11 eV in r²SCAN, 1.34, 1.34, 1.34 and 1.52 Å from its heavy neighbours)", "eV": {"r²SCAN": -1.31, "HSE06": -1.27, "PBEsol": -1.32}, "initial-state_part_in_r²SCAN_eV": -0.05, "final-state_part_in_r²SCAN_eV": -1.26}], "in_r²SCAN": {"bader_charge_without_and_with_the_hole_e": [1.84, 0.92], "species'_gain_of_bader_electrons_with_the_hole": 0.2, "correction_for_the_hole's_images_already_included_eV": 3.47}}, {"line": "C 1s", "atom": "C10", "which_is": "C in Hhfac, bonded to H and 2 C", "atoms_like_it_with_itself": 1, "bond_lengths_ang": {"H": [1.08], "C": [1.35, 1.5]}, "height_over_the_clean_face's_outermost_heavy_atom_ang": 2.0, "binding_energy_eV": {"r²SCAN": 289.51, "HSE06": 289.61, "PBEsol": 289.57}, "shifts": [{"from": "free Hhfac's C bonded to H and 2 C", "eV": {"r²SCAN": -2.28, "HSE06": -2.23, "PBEsol": -2.24}, "initial-state_part_in_r²SCAN_eV": -0.84, "final-state_part_in_r²SCAN_eV": -1.44}], "in_r²SCAN": {"bader_charge_without_and_with_the_hole_e": [0.07, -1.2], "species'_gain_of_bader_electrons_with_the_hole": 0.21, "correction_for_the_hole's_images_already_included_eV": 3.45}}, {"line": "Hf 4f7/2", "atom": "Hf11", "which_is": "surface Hf bonded to 6 O, and to O of the species", "atoms_like_it_with_itself": 1, "bond_lengths_ang": {"O": [1.99, 2.09, 2.13, 2.17, 2.2, 2.34], "species O": [2.18]}, "height_over_the_clean_face's_outermost_heavy_atom_ang": -1.0, "binding_energy_eV": {"r²SCAN": 21.38, "HSE06": 21.38, "PBEsol": 20.99}, "shifts": [{"from": "the substrate's own line", "eV": {"r²SCAN": -0.02, "HSE06": -0.01, "PBEsol": -0.01}, "initial-state_part_in_r²SCAN_eV": -0.18, "final-state_part_in_r²SCAN_eV": 0.16}], "in_r²SCAN": {"bader_charge_without_and_with_the_hole_e": [2.67, 2.82], "correction_for_the_hole's_images_already_included_eV": 3.08}}, {"line": "O 1s", "atom": "O12", "which_is": "surface O bonded to 2 Hf, and to C of the species", "atoms_like_it_with_itself": 1, "bond_lengths_ang": {"Hf": [2.13, 2.25], "species C": [1.42]}, "hydrogen_bonds": ["accepted from O, 2.28 Å from the H"], "height_over_the_clean_face's_outermost_heavy_atom_ang": -0.1, "binding_energy_eV": {"r²SCAN": 537.06, "HSE06": 537.12, "PBEsol": 537.09}, "shifts": [{"from": "the substrate's own line", "eV": {"r²SCAN": 1.76, "HSE06": 1.81, "PBEsol": 1.69}, "initial-state_part_in_r²SCAN_eV": 1.14, "final-state_part_in_r²SCAN_eV": 0.62}], "in_r²SCAN": {"bader_charge_without_and_with_the_hole_e": [-1.23, -0.74], "correction_for_the_hole's_images_already_included_eV": 3.22}}, {"line": "Hf 4f7/2", "atom": "Hf13", "which_is": "surface Hf bonded to 6 O, and to F of the species", "atoms_like_it_with_itself": 1, "bond_lengths_ang": {"O": [2.04, 2.05, 2.06, 2.12, 2.13, 2.2], "species F": [2.47]}, "height_over_the_clean_face's_outermost_heavy_atom_ang": -1.2, "binding_energy_eV": {"r²SCAN": 21.91, "HSE06": 21.97, "PBEsol": 21.49}, "shifts": [{"from": "the substrate's own line", "eV": {"r²SCAN": 0.52, "HSE06": 0.58, "PBEsol": 0.49}, "initial-state_part_in_r²SCAN_eV": 0.34, "final-state_part_in_r²SCAN_eV": 0.18}], "in_r²SCAN": {"bader_charge_without_and_with_the_hole_e": [2.65, 2.8], "correction_for_the_hole's_images_already_included_eV": 3.05}}], "agreement_of_the_functionals": {"shifts_whose_sign_they_agree_on": 14, "shifts_whose_sign_they_disagree_on": 0, "other_shifts_within_0.1_eV_of_zero_in_one_or_more": 1, "their_mean_span": "0.07 eV, or 5% of the shifts' mean size"}, "clean_face's_top_atoms'_binding_energies_in_r²SCAN_eV": ["O bonded to H and 2 Hf, 0.0 Å deep: 536.45", "Hf bonded to 6 O, 1.2 Å deep: 21.38", "Hf bonded to 7 O, 1.5 Å deep: 21.54", "O bonded to 2 Hf, 0.3 Å deep: 534.67", "O bonded to 3 Hf, 1.7 Å deep: 535.20", "O bonded to 4 Hf, 2.8 Å deep: 535.68", "O bonded to H and 2 Hf, 0.7 Å deep: 536.60"], "structure": {"about": "In Å, with z along the outward normal. The atoms with lines are numbered, and the rest of the species and the slab's nearest atoms follow.", "cell_ang": [[10.179, 0.0, 0.0], [0.0, 10.368, 0.0], [0.0, 0.0, 25.0]], "atoms": ["F1 0.00 0.00 0.00", "O2 -5.07 0.09 -0.15", "C3 -2.29 0.66 0.22", "F4 -4.48 -1.87 2.71", "F5 -0.34 1.99 0.79", "O6 -2.91 1.88 0.56", "C7 -4.34 -0.61 0.69", "C8 -5.06 -1.68 1.52", "C9 -0.84 0.77 0.79", "C10 -3.02 -0.47 0.87", "Hf11 -5.83 -0.45 -2.12", "O12 -2.19 0.55 -1.20", "Hf13 -0.72 -0.54 -2.30", "F -5.03 -2.90 0.89", "F -6.34 -1.37 1.72", "F -0.73 0.28 2.02", "H -2.51 -1.09 1.60", "H -3.86 1.72 0.52", "H -1.82 3.13 -0.41", "H -6.34 -2.72 -0.52", "O -7.43 0.52 -1.45", "O -1.27 -1.93 -3.69", "O 0.42 1.07 -2.86", "O 1.09 -1.47 -1.97", "O -4.60 1.08 -2.85", "O -1.57 -2.09 -1.14", "O -6.74 -2.10 -1.14", "H -3.51 -1.31 -1.15", "O -6.35 -1.90 -3.64", "O -1.86 0.57 -3.83", "O -3.98 -1.62 -1.93", "Hf -2.88 2.13 -2.66", "O -6.87 0.60 -3.93", "H 1.70 -0.78 -1.59", "O -1.52 3.09 -1.33", "H -6.21 2.42 -0.59", "H -1.08 -2.74 -0.63", "O -4.02 3.72 -1.74", "H -3.37 4.40 -1.46", "Hf -7.95 2.04 -2.61", "Hf -2.79 -3.20 -2.64", "Hf -0.22 1.68 -4.84"]}, "run_times": ["the ground state of a slab in VASP, in PBEsol and then r²SCAN and then HSE06, with its answer to a field (135 atoms): 2,349 s on 16 vCPUs (Intel Xeon).", "a core hole of a slab in VASP, in PBEsol and then r²SCAN and then HSE06, 13 runs (135 atoms): 1,344 to 2,171 s each on 16 vCPUs (AMD EPYC, Intel Xeon)."]}